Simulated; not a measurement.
{"formula": "YCrF6", "space_group": "Fm-3m", "property": "effective masses", "method": {"name": "r²SCAN+U without spin–orbit coupling or phonons, as the bare bands' conductivity masses, averaged over each edge's carriers at 300 K", "program": "The DFT code and BoltzTraP2 26.3.1"}, "notes": ["The distance to the next band is the least at one k-point, among the states within 0.1 eV of the edge.", "The masses are averaged over magnetic domains.", "The moments are held in their order, which a real crystal may have lost at 300 K. Another order, even of nearly the same energy, can halve or double a heavy mass.", "These masses can depend strongly on the U, and with the same U two codes differed by a quarter in one of our tests. Real carriers in such a crystal may hop as small polarons, which are left out.", "The remaining notes are on the crystal's structure and ground state.", "In our tests on five chlorides and bromides, the gap in r²SCAN with a U was up to 1.5 eV too narrow. We have tested no fluoride, whose gap may be several eV too narrow.", "r²SCAN+U can choose the wrong magnetic order, or give one to a crystal that really has none."], "caution": "Some of these results are doubtful; see the notes after them.", "structure": {"cell": {"a": 8.153}, "sites": [["Y", "4a", 0, 0, 0], ["Cr", "4b", 0.5, 0.5, 0.5], ["F", "24e", 0.266, 0, 0]], "relaxed_in": "r²SCAN+U (U = 1 eV on Cr)", "starting_structure": "a calculated one, made by putting other elements into a structure from the Materials Project or the Crystallography Open Database and relaxing it with the learned potential PET-OMat"}, "values": {"electron_mass_mₑ": 2.2, "electron_density_of_states_mass_mₑ": 4.4, "effective_density_of_conduction_states_at_300_K_per_cm3": 2.4e+20, "distance_to_the_next_conduction_band_of_its_spin_eV": 0.01, "hole_mass_mₑ": 9.8, "hole_density_of_states_mass_mₑ": 10, "effective_density_of_valence_states_at_300_K_per_cm3": 8.1e+20, "distance_to_the_next_valence_band_of_its_spin_eV": 0.0}, "ground_state": {"method": "r²SCAN+U", "program": "dft", "energy_above_hull_meV_per_atom": 47, "magnetic_order": "antiferromagnetic"}, "notes_on_the_results": {"notes": ["The magnetic cell is twice as large as the crystal's primitive cell. That folds the bands, so the next band can be the same one, brought from another wavevector."], "on_the_method": {"known_error": "We have no test on magnets or on bands as narrow as its holes', whose masses depend strongly on the functional and the U, and whose real carriers often hop as small polarons."}}, "run_times": {"this_property": ["r²SCAN+U single point with band energies, 6 runs (16 atoms, 216 k-points, spin-polarised): from 11 s (bands at 2 k-points) to 40 s (bands at 320 k-points) on 16 vCPUs (AMD EPYC), summing to 2.8 min.", "BoltzTraP2, band interpolation and Boltzmann transport (16 atoms, 10 bands, 394 irreducible k-points): 7 s on 4 vCPUs (AMD EPYC).", "Together these used 45 vCPU-minutes."]}}